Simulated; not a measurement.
{"formula": "La3GaGe", "space_group": "Pmmn", "property": "orbital make-up of the electronic states", "method": {"name": "r²SCAN, with Löwdin's projections of the states", "program": "our DFT code", "known_error": "In our tests on 61 crystals, our DFT code and VASP agreed within 0.05 eV on a centre and 1 point on a share nine times in ten, but another choice of orbitals often changes a share by 10 to 60% of itself, and typically moves a centre by 0.1 eV, or by 0.3 for an early metal's d and 0.7 for a metal's p."}, "notes": ["Our DFT code projects the states on free atoms' orbitals, made orthogonal by Löwdin's method, and our own script averages over energy, so counts and shares are approximate.", "A shell's centre is the mean energy of the middle 80% of its filled states, over all its element's atoms, and its marks are the means around their 10% and 90% points. Its count includes its share of the bonds, so a formally empty shell has one too.", "Energies are from the Fermi level, and states are counted down to −12 eV, or −17 for La 5d, Ga 4s, Ga 4p, Ge 4s and Ge 4p. A shell may have gaps between its marks, so its centre is a mean and needn't be a level. Weight in a distant band can pull a mark far out, and the centre too.", "Densities of states are of both spins, and are converged to about 5%, except beside narrow peaks and in dips. Those at the Fermi level are averaged over about 0.1 eV, so beside a steep edge they take in its tail.", "The rest of the states lies in shells that aren't named, such as most elements' outer s, or in no orbital, as between the atoms. Most metals' empty p shells aren't projected on, so their neighbours' counts and shares take in part of that weight.", "The d shell of La is wide enough to take in part of the neighbours' states, so its weight in the filled states and at the Fermi level can be too high.", "The f shell of La is empty in the free atom, so its count is mixed in from other states, and its weight in the filled states and at the Fermi level depends much on the projection."], "values": {"filled_shells": {"La 5d": {"electrons_per_atom": 2.1, "centre_eV": -1.37, "lower_mark_eV": -5.0, "upper_mark_eV": -0.2}, "La 4f": {"electrons_per_atom": 0.1, "centre_eV": -1.0, "lower_mark_eV": -3.4, "upper_mark_eV": -0.2}, "Ga 4s": {"electrons_per_atom": 1.2, "centre_eV": -5.68, "lower_mark_eV": -7.8, "upper_mark_eV": -3.9}, "Ga 4p": {"electrons_per_atom": 2.1, "centre_eV": -1.36, "lower_mark_eV": -4.1, "upper_mark_eV": -0.4}, "Ge 4s": {"electrons_per_atom": 1.3, "centre_eV": -8.1, "lower_mark_eV": -8.5, "upper_mark_eV": -5.4}, "Ge 4p": {"electrons_per_atom": 2.9, "centre_eV": -1.89, "lower_mark_eV": -3.7, "upper_mark_eV": -0.7}}, "states_at_the_fermi_level_per_eV_per_atom": 0.66, "mean_states_per_eV_per_atom_in_ranges_from_the_fermi_level": {"−1.5 to 0 eV": 0.86, "−0.3 to 0 eV": 1.0, "0 to 0.3 eV": 0.95, "0 to 1.5 eV": 1.01}, "shares_at_the_fermi_level_percent": {"La 5d": 71, "Ga 4p": 8, "La 4f": 8, "Ge 4p": 5, "Ga 4s": 1, "Ge 4s": 1, "the rest": 7}, "states_at_the_fermi_level_per_eV_per_atom_of_its_element": {"La 5d": 0.78, "La 4f": 0.082, "Ga 4s": 0.02, "Ga 4p": 0.28, "Ge 4s": 0.019, "Ge 4p": 0.15}}, "structure": {"origin_choice": 2, "cell": {"a": 4.697, "b": 9.123, "c": 6.844}, "sites": [["La", "2a", 0.25, 0.25, 0.2411], ["La", "4e", 0.25, 0.0488, 0.743], ["Ga", "2b", 0.25, 0.75, 0.0649], ["Ge", "2b", 0.25, 0.75, 0.4511]], "relaxed_in": "r²SCAN", "starting_structure": "a calculated one from the Alexandria database"}, "ground_state": {"method": "r²SCAN", "program": "our DFT code", "energy_above_hull_meV_per_atom": 77, "magnetic_order": "none"}, "notes_on_the_results": {"notes": ["Within 1.5 eV of the Fermi level the density of states, per eV and atom and averaged over about 0.1 eV, is highest (1.70) at the upper end of that range. Within 1.5 eV of the Fermi level it is lowest (0.28) at −1.25 eV."]}, "run_times": {"this_property": ["Our DFT code, r²SCAN single point with density of states (10 atoms, 160 k-points, 1,120-point k-mesh for the density of states): 43 s on 16 vCPUs (AMD EPYC)."]}}